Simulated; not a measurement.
{"title": "A matched pair for the selective deposition of Ru: Ru(EtCp)₂, with Si(nPr)(OMe)₃ as the inhibitor, on oxidised Co and on SiOCH", "precursor": "Ru(EtCp)₂ [bis(ethylcyclopentadienyl)ruthenium]", "inhibitor": "Si(nPr)(OMe)₃ [trimethoxy(propyl)silane]", "co-reactant": "H₂ [hydrogen]", "series": ["Selective deposition: Ru(EtCp)₂ [bis(ethylcyclopentadienyl)ruthenium], after Si(nPr)(OMe)₃ [trimethoxy(propyl)silane], on two surfaces. The first is each member in turn, and the second is methylated amorphous SiO₂ (a model of SiOCH), with 2.8 Si–CH₃ and 1.4 OH per nm²", "Selective deposition: Ru(EtCp)₂ [bis(ethylcyclopentadienyl)ruthenium], after each inhibitor, on two surfaces. The first is wurtzite CoO(0001) with 5.7 bridging OH per nm² (a model of cobalt's native oxide), and the second is methylated amorphous SiO₂ (a model of SiOCH), with 2.8 Si–CH₃ and 1.4 OH per nm²"], "method": "Plane-wave PAW DFT, on periodic slabs. Learned potentials quenched any glass and proposed the poses and paths, and r²SCAN+rVV10 refined the lowest, so it gives the structures, bond lengths and charges. The other functionals' energies are single points on those structures, with hybrids only where the slab has a gap. A lower pose or path may exist, and only a few sorts of first reaction were searched. On a layer those were up to three sorts at what is left of the surface, and one attack on the inhibitor.", "known_errors": "Such calculations failed our test of whether they predict a measured selectivity. A kinetic rule, which we fixed beforehand, turned their energies into a call of growth on one surface, on the other, or with no selectivity. It was right for 22 of 50 published cases (44%), where always saying “no selectivity” is right for 25. Of the 25 selective cases it got 6 and had 3 backwards, and it called 9 of the other 25 selective. Where all the functionals agreed it was right for 19 of 38. On 24 further cases it got 11, as does that same guess. This tests the slabs, the energies and that rule together, and says nothing of any one energy's accuracy. The simpler comparisons of rates that are given here weren't tested themselves, and neither they nor the methods' agreement should be read as a forecast of whether or where a film grows. Each surface is one small, ideal patch, which is taken to stay as it is. A rate is that of the most reactive site that was found, however scarce, so a face with few such sites can seem as reactive as one with many. Steps, grain boundaries, dirt, later reactions, the precursor's decomposition in the gas and the growth of nuclei are left out, so a ratio of first steps' rates isn't a film's selectivity. This method's transition states missed our check against measurements: r²SCAN+rVV10 put 18 of 19, mostly of small molecules on silicon and metals, lower against the gas than experiments do, and was off by 0.38 eV on average (76% of their mean size, or 3.7 decades in a rate at 250 °C), and rev-vdW-DF2 by 0.30 eV (59%). A second check judged r²SCAN+rVV10's mean errors by pass marks that we fixed beforehand. Its measurements are mostly of small molecules, and its desorptions mostly of weakly bound ones, near 200 K. The 55 free-energy barriers to desorption from metals were 22% off, mostly too high, which passes, but is no better than guessing one value for all (rev-vdW-DF2 was 30% off, mostly too low, and misses). Without Au and Ag r²SCAN+rVV10's error is 32%, which would miss. The 31 on bare oxides and graphite were 18% off, which passes (rev-vdW-DF2 was 29% off, and misses). The 20 prefactors of desorption were 1.5 decades off, mostly too high, which only just passes, but is no better than guessing one value for all. The 16 free-energy barriers to a first reaction on metals were 26% off, mostly too low, which misses (rev-vdW-DF2 was 26% off, mostly too low, and misses). The 14 free-energy barriers to a layer's decomposition on metals were 51% off, mostly too high, which misses, and is no better than guessing one value for all (rev-vdW-DF2 was 50% off, and misses). The worst was four times too high, in a perfect layer that left its fragments no free site, and 3 more layers gave no value. The 10 chances that a precursor reacts at a collision were 4.2 decades off, too high in 8, which misses, and is no better than guessing one value for all (rev-vdW-DF2 was 4.0 decades off, too high in 8, and misses). About half of those references are our estimates from the dose that saturates a face, whereas the calculation is for its best site. The 12 chances that H₂ or CH₄ reacts at a collision with a metal were 1.6 decades off, too high in 12, which passes (rev-vdW-DF2 was 1.0 decades off, too high in 10, and passes). The 43 full layers' densities were 27% off, which misses. On metals the outcome was right for 42 of 43 molecules that react on heating, and 18 of 27 that leave whole, which misses. Another 5 of its slowest cases hadn't ended. No rate was checked for a precursor of Mo, Ru or Hf, on a native oxide, or for any precursor on a layer. On the cobalt oxide, rev-vdW-DF2 and optB88-vdW nearly close the slab's gap (to 0.1 and 0.2 eV, against 0.9 in r²SCAN+rVV10 and 2.6 in HSE06-D3(BJ)), so their values there deserve less trust. For two layers' loss by heat they put the products 0.4 to 1.1 eV (18 to 36%) below r²SCAN+rVV10's, where HSE06-D3(BJ) put them 0.3 eV above. The SiOCH slab may not be in its lowest form. ", "definitions": "Energies are electronic ones, in eV, with no zero-point term. A binding energy, a top and a reaction energy count from the surface and the molecule apart, and are negative where they lie lower. A reaction's top is its highest saddle, or what stands in for one, and its products may lie higher still. Its barrier is that top above the whole molecule's bound state, as it's given. No barrier was searched between that state and the gas or a path's start, so the desorption barrier is taken as the binding's size. A reaction's values are those of the site where its path was followed, and its product may lie lower at another. A table of the fastest reaction's rates takes each method's own fastest at each temperature. Where an earlier saddle is given, though, it does lie between the gas and the bound state, and the top is the highest after it. But on a layer each reaction's way in from the gas was followed too, and gives the top where it's the harder step. A layer's loss counts from the intact layer, with any co-reactant apart. It's that of one of the better-held molecules, so a weaker one may go sooner, and the last ones later. A method that has no value for it is given r²SCAN+rVV10's in the fates. Those and the uptakes are a freshly dosed layer's, before any co-reactant. A star marks what is bound to the surface, and ·H a molecule or ligand that has taken up a hydrogen.", "rates": {"about": "Rates are by transition-state theory, from each named method's energies on r²SCAN+rVV10's structures, with a value for each temperature. The spread is the range of the methods' logarithms. rev-vdW-DF2 and optB88-vdW are close kin, so their agreement shows little. Gases are ideal, with their translation, rigid rotation, symmetry number and spin. Calculated vibrations are r²SCAN+rVV10's harmonic ones, of the whole molecule and of the surface's light atoms that it engages. A small imaginary one counts as real, and any under 50 cm⁻¹ is raised to that. Estimated vibrations come from a rule of ours, which turns a gas's rigid motions into soft vibrations and is fitted to calculated ones, so their prefactors are only typical ones. On 919 calculated states, most of them outside that fit, it misses the free energy's thermal part by 12% on average (about 13-fold in a rate at 280 °C), and by far more with bulky ligands, so it's shifted to match a like calculated state where there is one. For a bulky precursor that is bonded or reacting on an insulator's layer, that shift instead comes from fits of ours to how tightly its structure is held, made on about 4,000 calculated states. With each face left out in turn, they miss those states' thermal part by 5% on average (about threefold in a rate at 250 °C). They're less sure in the most crowded states, and at a top that is no saddle. Every site is taken to cover 0.2 nm², to match the calculated one, to ignore its neighbours and to trap each molecule that strikes it while it's empty. Desorption follows from that by detailed balance. Where an earlier saddle lies between the gas and the bound molecule, desorption has to cross that too. “At once” marks a constant over kT/h, about 10¹³ s⁻¹, where this theory fails and no spread is given. A reaction's rate is how fast an unreacted site is converted for good, if that were its only reaction. A product can fall back until its by-product leaves, or until a further step uses it up, which is assumed to take a second. Only the time that a site spends unreacted is counted, so a rate can exceed that step's. A layer's group that leaves as a molecule counts as lost only once it's in the gas. The rate includes the wait for a molecule, so it can't exceed the collisions, and methods that all reach that limit may still differ on the barrier. Tunnelling, other conformers and a weakly bound molecule's free gliding are left out, so the spread isn't the whole error. These are single steps on an ideal face, and not rates of growth.", "celsius": [150, 250, 350], "pressures_Pa": {"precursor": 10, "inhibitor": 100, "co-reactant": 100}}, "surfaces": {"oxidised Co": {"is": "wurtzite CoO(0001) with 5.7 bridging OH per nm² (a model of cobalt's native oxide)", "note": "A real native oxide is disordered, has the metal beneath it, and is closer to Co(OH)₂ and rock-salt CoO, whose Co has six bonds. Wurtzite stands in for those because a rock-salt slab had several orbital states within about 0.1 eV, between which repeated runs differed. No Hubbard U is applied to Co.", "slab's_band_edges_from_the_vacuum_eV": {"r²SCAN+rVV10": {"highest_filled": -4.19, "lowest_empty": -3.25}, "HSE06-D3(BJ)": {"highest_filled": -5.26, "lowest_empty": -2.65}}}, "SiOCH": {"is": "methylated amorphous SiO₂ (a model of SiOCH), with 2.8 Si–CH₃ and 1.4 OH per nm²", "note": "This is one patch of 1.5 nm² of one glass, whose sites differ from each other and from other patches'. It has strained small rings, and hollows about 5 Å deep. Its methyls are all on top, where a real low-k film also has them inside, and often pores.", "slab's_band_edges_from_the_vacuum_eV": {"r²SCAN+rVV10": {"highest_filled": -7.73, "lowest_empty": -1.43}, "HSE06-D3(BJ)": {"highest_filled": -8.57, "lowest_empty": -1.24}}}}, "precursor_on_the_clean_surfaces": {"SiOCH": {"cell": "1.45 nm², 109 atoms before the gas, 1×1 k-points and 540 eV", "whole_molecule": {"held_by": "no bond or hydrogen bond, going by distances", "shortest_distances_Å": {"its C to the face's H": 2.1}, "bader_charge_of_the_bound_molecule_e": 0.03, "binding_energy_eV": {"r²SCAN+rVV10": -0.84, "rev-vdW-DF2": -0.77, "optB88-vdW": -1.1, "HSE06-D3(BJ)": -0.97, "ωB97M-V": -0.9, "spread": "0.33 eV (39%)"}, "vibrations": "calculated", "desorption": {"log10_prefactor_per_second_at_250_C": 17.3, "log10_rate_constant_per_second": {"r²SCAN+rVV10": [8.6, 10.3, 11.4], "rev-vdW-DF2": [10.9, 11.9], "optB88-vdW": [5.5, 7.8], "HSE06-D3(BJ)": [7.0, 9.0, 10.3], "ωB97M-V": [7.8, 9.6, 10.8]}}}, "fastest_reaction_by_r²SCAN+rVV10_at_250_C": {"equation": "O–H* + Ru(EtCp)₂ → O–Ru(EtCp)* + EtCpH", "doubts": ["Some of these results are doubtful; see the notes after them."], "sort": "exchange of its EtCp with the face's O–H", "lengths_at_its_top_Å": {"O–H, parting": 1.24, "H–C, forming": 1.35, "Ru–O, forming": 2.17}, "reaction_energy_with_the_by_product_in_the_gas_eV": {"r²SCAN+rVV10": 1.98, "rev-vdW-DF2": 1.89, "optB88-vdW": 1.57, "HSE06-D3(BJ)": 1.96, "ωB97M-V": 2.02, "spread": "0.45 eV (23%)"}, "desorption_barrier_of_the_by_product_eV": {"r²SCAN+rVV10": 1.73, "rev-vdW-DF2": 1.62, "optB88-vdW": 1.71, "HSE06-D3(BJ)": 1.57, "ωB97M-V": 1.57, "spread": "0.16 eV (9%)"}, "vibrations": "calculated", "log10_prefactor_per_second_at_250_C": 12.2, "notes_on_the_results": {"doubts": ["A stretch of its way has no located saddle, and a higher one may lie there."]}}}}, "inhibitor_on_the_clean_surfaces": {"oxidised Co": {"cell": "1.40 nm², 120 atoms before the gas, 1×1 k-points and 540 eV", "doubts": ["Some of these results are doubtful; see the notes after them."], "whole_molecule": {"held_by": "1 bond between its Si and the face's O, 2 bonds between its O and the face's Co and 2 hydrogen bonds between its O and the face's H", "shortest_distances_Å": {"its Si to the face's O": 1.7, "its O to the face's Co": 2.07, "its O to the face's H": 1.8}, "its_most_stretched_bond": "Si–O, by 13%", "bader_charge_of_the_bound_molecule_e": 0.04, "binding_energy_eV": {"r²SCAN+rVV10": -1.51, "rev-vdW-DF2": -1.17, "optB88-vdW": -1.43, "HSE06-D3(BJ)": -1.45, "spread": "0.34 eV (23%)"}, "vibrations": "calculated"}, "fastest_reaction_by_r²SCAN+rVV10_at_250_C": {"equation": "O–H* + Si(nPr)(OMe)₃ → O–Si(nPr)(OMe)₂* + MeOH", "doubts": ["Some of these results are doubtful; see the notes after them."], "sort": "exchange of its OMe with the face's O–H", "lengths_at_its_top_Å": {"O–H, parting": 0.99, "Si–O, parting": 2.23, "H–O, forming": 2.86, "Si–O, forming": 1.64}, "reaction_energy_with_the_by_product_in_the_gas_eV": {"r²SCAN+rVV10": -0.9, "rev-vdW-DF2": -0.63, "optB88-vdW": -0.86, "HSE06-D3(BJ)": -0.93, "spread": "0.30 eV (33%)"}, "desorption_barrier_of_the_by_product_eV": {"r²SCAN+rVV10": 0.75, "rev-vdW-DF2": 0.57, "optB88-vdW": 0.67, "HSE06-D3(BJ)": 0.65, "spread": "0.18 eV (24%)"}, "vibrations": "calculated", "log10_prefactor_per_second_at_250_C": 13.1, "notes_on_the_results": {"doubts": ["Its path starts from a form in which a proton has moved. The bound molecule lies behind that too, so it counts in the rate from the gas, but not in the barrier from there. Another way might be lower."]}}, "other_reactions": [{"equation": "Si(nPr)(OMe)₃ → Si(nPr)(OMe)₂* + OMe*", "doubts": ["Some of these results are doubtful; see the notes after them."], "r²SCAN+rVV10": {"reaction_energy_eV": -2.13}, "notes_on_the_results": {"doubts": ["At 250 °C its product mostly falls back.", "Another proposed path, which might be lower, came to nothing in DFT.", "Its reaction energy is that of a lower form of the product, to which no way was calculated."]}}], "notes_on_the_results": {"doubts": ["The face has rearranged under the bound molecule, in that 1 of its Co–O and 1 of its O–H bonds parted. The binding includes that, and no barrier to it was searched for."]}}, "SiOCH": {"cell": "1.45 nm², 109 atoms before the gas, 1×1 k-points and 540 eV", "whole_molecule": {"held_by": "1 hydrogen bond between its O and the face's H", "shortest_distances_Å": {"its O to the face's H": 1.65}, "bader_charge_of_the_bound_molecule_e": 0.04, "binding_energy_eV": {"r²SCAN+rVV10": -1.0, "rev-vdW-DF2": -0.93, "optB88-vdW": -1.26, "HSE06-D3(BJ)": -1.11, "ωB97M-V": -1.05, "spread": "0.33 eV (33%)"}, "vibrations": "calculated", "desorption": {"log10_prefactor_per_second_at_250_C": 19.6, "log10_rate_constant_per_second": {"r²SCAN+rVV10": [9.0, 11.0, 12.4], "rev-vdW-DF2": [9.8, 11.7, 12.9], "optB88-vdW": [5.8, 8.5, 10.3], "HSE06-D3(BJ)": [7.6, 9.9, 11.5], "ωB97M-V": [12.0]}}}, "fastest_reaction_by_r²SCAN+rVV10_at_250_C": {"equation": "O–H* + Si(nPr)(OMe)₃ → O–Si(nPr)(OMe)₂* + MeOH", "doubts": ["Some of these results are doubtful; see the notes after them."], "sort": "exchange of its OMe with the face's O–H", "lengths_at_its_top_Å": {"O–H, parting": 1.46, "Si–O, parting": 1.82, "H–O, forming": 1.04, "Si–O, forming": 2.11}, "reaction_energy_with_the_by_product_in_the_gas_eV": {"r²SCAN+rVV10": -0.67, "rev-vdW-DF2": -0.62, "optB88-vdW": -0.88, "HSE06-D3(BJ)": -0.86, "ωB97M-V": -0.77, "spread": "0.26 eV (39%)"}, "desorption_barrier_of_the_by_product_eV": {"r²SCAN+rVV10": 0.34, "rev-vdW-DF2": 0.3, "optB88-vdW": 0.4, "HSE06-D3(BJ)": 0.33, "ωB97M-V": 0.34, "spread": "0.10 eV (29%)"}, "vibrations": "calculated", "log10_prefactor_per_second_at_250_C": 10.7, "notes_on_the_results": {"doubts": ["One of its bonds parts where no saddle was located, so its saddle is that of another stage."]}}}}, "inhibitor_layers": {"oxidised Co": {"form": "a layer of SiC₅H₁₃O₂ from Si(nPr)(OMe)₃, held by Si–O and O–Co bonds, in place of some of the face's H (Si(nPr)(OMe)₃ + H* → SiC₅H₁₃O₂* + CH₄O)", "doubts": ["Some of these results are doubtful; see the notes after them."], "molecules_in_the_cell": 4, "molecules_per_nm2": 2.8, "height_Å": 5.7, "bonds_to_the_face": {"Si–O": {"for_each_molecule": 1.0, "mean_Å": 1.58}, "O–Co": {"for_each_molecule": 1.0, "mean_Å": 2.07}}, "hydrogen_bonds": {"the face's O–H to its O": {"for_each_molecule": 0.8, "mean_Å": 1.89}}, "share_of_the_face_hidden_from_above": 0.98, "widest_opening_from_above_Å": 0.7, "widest_opening_with_one_missing_Å": 3.7, "face's_protons_left_in_the_cell": {"O–H": 4}, "energy_of_adding_the_first_eV": {"r²SCAN+rVV10": -0.99, "rev-vdW-DF2": -0.78, "optB88-vdW": -1.0, "HSE06-D3(BJ)": -1.06, "spread": "0.28 eV (28%)"}, "loss_by_heat": {"equation": "C₅H₁₃O₂Si* + H* → C₃H₈ + C₂H₆O₂Si*", "doubts": ["Some of these results are doubtful; see the notes after them."], "vibrations": "calculated", "notes_on_the_results": {"doubts": ["A stretch of its way has no located saddle, and a higher one may lie there."]}}, "loss_by_H₂": {"equation": "C₅H₁₃O₃Si* + H₂ → C₅H₁₄O₃Si + H*", "note": "In r²SCAN+rVV10 its top is crossed far faster than this, and the rate is set by the escape of what leaves.", "reaction_energy_with_the_by_product_adsorbed_eV": {"r²SCAN+rVV10": 0.75, "rev-vdW-DF2": 0.68, "optB88-vdW": 0.74, "HSE06-D3(BJ)": 0.78, "spread": "0.10 eV (13%)"}, "reaction_energy_with_the_by_product_in_the_gas_eV": {"r²SCAN+rVV10": 2.38, "rev-vdW-DF2": 1.71, "optB88-vdW": 2.22, "HSE06-D3(BJ)": 2.4, "spread": "0.69 eV (29%)"}, "the_same_with_the_product_settled_to_a_lower_form_which_the_rates_do_not_use_eV": {"r²SCAN+rVV10": 2.15, "rev-vdW-DF2": 1.55, "optB88-vdW": 2.08, "HSE06-D3(BJ)": 2.11, "spread": "0.60 eV (28%)"}, "vibrations": "calculated", "notes_on_the_results": {"doubts": ["This is of H₂'s binding. No bound state of the whole molecule was found."]}}, "notes_on_the_results": {"doubts": ["The layer with a hole lies 0.6 eV above the best packing of as many molecules, and one of its face's atoms is 1.6 Å from its place on the clean face. So the hole may be more reactive than a site that was never filled."]}}, "SiOCH": {"form": "a layer of SiC₅H₁₃O₂ from Si(nPr)(OMe)₃, held by Si–O bonds, in place of some of the face's H (Si(nPr)(OMe)₃ + H* → SiC₅H₁₃O₂* + CH₄O)", "doubts": ["Some of these results are doubtful; see the notes after them."], "molecules_in_the_cell": 1, "molecules_per_nm2": 0.7, "height_Å": 3.7, "bonds_to_the_face": {"Si–O": {"for_each_molecule": 1.0, "mean_Å": 1.63}}, "share_of_the_face_hidden_from_above": 0.32, "widest_opening_from_above_Å": 8.2, "face's_protons_left_in_the_cell": {"O–H": 1}, "energy_of_adding_the_first_eV": {"r²SCAN+rVV10": -0.73, "rev-vdW-DF2": -0.69, "optB88-vdW": -0.93, "HSE06-D3(BJ)": -0.88, "ωB97M-V": -0.81, "spread": "0.24 eV (33%)"}, "notes_on_the_results": {"doubts": ["By r²SCAN+rVV10 this form wouldn't be taken up in 100 s at 100 Pa and then stay for a second, between 100 and 300 °C, so the layer may not form.", "The layer that we call full hides 32% of the face, not counting the face's own groups, and has an opening 8.2 Å wide. Molecules in another form might fill that."]}}}, "precursor_on_a_full_layer": {"oxidised Co": {"cell": "1.40 nm², with 200 atoms in the slab and its layer, 1×1 k-points and a cutoff of 540 eV", "not_searched": ["The clean face's reaction Ru(EtCp)₂ → Ru(EtCp)* + EtCp* wasn't searched here."], "whole_molecule": {"held_by": "no bond or hydrogen bond, going by distances", "shortest_distances_Å": {"its H to an inhibitor's O": 2.44}, "height_of_its_Ru_above_the_undisturbed_layer's_highest_heavy_atom_Å": 1.8, "bader_charge_of_the_bound_molecule_e": 0.01, "binding_energy_eV": {"r²SCAN+rVV10": -0.7, "rev-vdW-DF2": -0.64, "optB88-vdW": -0.93, "HSE06-D3(BJ)": -0.7, "spread": "0.29 eV (41%)"}, "vibrations": "estimated", "desorption": {"log10_prefactor_per_second_at_250_C": 18.2, "log10_rate_constant_per_second": {"r²SCAN+rVV10": [11.2, 12.6, "at once"], "rev-vdW-DF2": [12.0, "at once", "at once"], "optB88-vdW": [8.5, 10.4, 11.7], "HSE06-D3(BJ)": [11.2, 12.6, "at once"], "spread": [3.5, null, null]}}}}, "SiOCH": "It wasn't calculated, since this layer isn't shown to stay at any of these temperatures, by any of the methods."}, "precursor_on_a_layer_with_one_molecule_missing": {"oxidised Co": {"cell": "1.40 nm², with 180 atoms in the slab and its layer, 1×1 k-points and a cutoff of 540 eV", "not_searched": ["The clean face's reaction Ru(EtCp)₂ → Ru(EtCp)* + EtCp* wasn't searched here.", "The products of an attack across the Si–O bond that anchors the inhibitor didn't keep their bonds as DFT relaxed them."], "whole_molecule": {"held_by": "no bond or hydrogen bond, going by distances", "shortest_distances_Å": {"its H to the face's O": 2.45}, "height_of_its_Ru_above_the_undisturbed_layer's_highest_heavy_atom_Å": 0.9, "bader_charge_of_the_bound_molecule_e": 0.0, "binding_energy_eV": {"r²SCAN+rVV10": -0.87, "rev-vdW-DF2": -0.71, "optB88-vdW": -1.08, "HSE06-D3(BJ)": -0.85, "spread": "0.37 eV (43%)"}, "vibrations": "estimated", "desorption": {"log10_prefactor_per_second_at_250_C": 18.2, "log10_rate_constant_per_second": {"r²SCAN+rVV10": [9.2, 11.0, 12.1], "rev-vdW-DF2": [11.2, 12.5, "at once"], "optB88-vdW": [6.7, 9.0, 10.4], "HSE06-D3(BJ)": [9.4, 11.1, 12.3], "spread": [4.5, 3.5, null]}}}, "fastest_reaction_by_r²SCAN+rVV10_at_250_C": {"equation": "Ru(EtCp)₂ → C₁₄H₁₇Ru* + H*, by C–H scission, and then H₂O leaves to the gas", "doubts": ["Some of these results are doubtful; see the notes after them."], "sort": "scission of one of its C–H bonds", "lengths_at_its_top_Å": {"C–H, parting": 1.38, "H–O, forming": 1.28, "C–Co, forming": 2.17}, "reaction_energy_with_the_by_product_in_the_gas_eV": {"r²SCAN+rVV10": 0.64, "rev-vdW-DF2": 0.64, "optB88-vdW": 0.34, "HSE06-D3(BJ)": 0.67, "spread": "0.33 eV (52%)"}, "desorption_barrier_of_the_by_product_eV": {"r²SCAN+rVV10": 1.05, "rev-vdW-DF2": 0.92, "optB88-vdW": 0.98, "HSE06-D3(BJ)": 0.96, "spread": "0.13 eV (12%)"}, "vibrations": "calculated and estimated", "log10_prefactor_per_second_at_250_C": 12.1, "notes_on_the_results": {"doubts": ["The search met a form of the layer that lies 0.60 eV below the one that it was given, and its energies count from that.", "Other bonds changed too, or an inhibitor was pushed up, and the energies include that."]}}, "other_reactions": [{"equation": "O–H* + Ru(EtCp)₂ → O–Ru(EtCp)* + EtCpH", "doubts": ["Some of these results are doubtful; see the notes after them."], "r²SCAN+rVV10": {"reaction_energy_with_the_by_product_in_the_gas_eV": 1.55}, "notes_on_the_results": {"doubts": ["The search met a form of the layer that lies 0.60 eV below the one that it was given, and its energies count from that.", "Other bonds changed too, or an inhibitor was pushed up, and the energies include that."]}}], "notes_on_the_results": {"doubts": ["The search met a form of the layer that lies 0.60 eV below the one that it was given, and its energies count from that."]}}, "SiOCH": "It wasn't calculated, since this layer isn't shown to stay at any of these temperatures, by any of the methods."}, "comparison": {"about": "These are calculated steps on ideal slabs, and no forecast of whether or where a film grows, even where the methods agree. A rule that we built on such steps called 22 of 50 published cases of selective deposition rightly (44%), where always saying “no selectivity” gets 25. What follows comes from the same states as the rates above. The precursor's uptake is how often an empty site gains it for at least a second. Where the bound molecule stays that long, every collision is assumed to count, less any that a calculated saddle before that state turns back. Otherwise it's the collisions times the chance of its likeliest reaction that leaves its central atom there. It has a range where a product can fall back or carry that atom off, or where the whole molecule, if it ignored its neighbours, would fill most sites but leaves within a second, as the further step that uses that state up takes a second or no time. Where r²SCAN+rVV10 has a by-product leave within that second, its calculated exit is the further step, and gives no range. By our own criterion the inhibitor stays where a lone molecule takes the layer's form within 100 s at 100 Pa, and then can't return to the gas within a second. A form that loses an H to a metal, or an acidic one to a bare metallic nitride's N or a metal's adsorbed O (whose hop to the metal is assumed), stays instead unless it's over 0.2 eV uphill in free energy, with that H adsorbed or gone as H₂ at 0.1 Pa, and always where we lack the H's energy. The layer is then taken to be complete, unless heat removes one of its molecules, or takes one over the top of a scission on a metal (other than a β hydrogen's), within a second, which may only thin it, and the precursor then has no rate. Nor has it where a form that wouldn't last crosses such a top, or loses one of two fragments other than H, sooner than it returns to the gas. Otherwise, where no form stays the surface is taken to be clean, though a few molecules may still break there, and where only another form does, whose layer wasn't calculated, the precursor has no rate. A layer is full by our own cut-off on what a further molecule gains, and a missing molecule's site is as it was before the inhibitor came. Further bonds, cross-links and reactions of a molecule's leftover ligands are left out, and only a few sorts of loss were searched. A form that has given off a by-product is assumed not to return, though on a hydroxylated oxide it might, by taking a neighbouring OH's proton.", "the_inhibitor's_fate": {"oxidised Co": {"r²SCAN+rVV10": ["stays", "stays", "stays"], "rev-vdW-DF2": ["stays", "stays", "thins or decomposes"], "optB88-vdW": ["stays", "stays", "stays"], "HSE06-D3(BJ)": ["stays", "stays", "stays"]}, "SiOCH": {"r²SCAN+rVV10": ["reacts too slowly to stay", "reacts too slowly to stay", "reacts too slowly to stay"], "rev-vdW-DF2": ["reacts too slowly to stay", "reacts too slowly to stay", "reacts too slowly to stay"], "optB88-vdW": ["reacts too slowly to stay", "reacts too slowly to stay", "reacts too slowly to stay"], "HSE06-D3(BJ)": ["reacts too slowly to stay", "reacts too slowly to stay", "reacts too slowly to stay"], "ωB97M-V": ["reacts too slowly to stay", "reacts too slowly to stay", "reacts too slowly to stay"]}}, "log10_of_the_precursor's_uptake_on_oxidised Co_over_that_on_SiOCH": {"without the inhibitor": {"r²SCAN+rVV10": ["11.7 to 15.6", 12.4, 9.8], "rev-vdW-DF2": ["13.1 to 16.1", 12.7], "optB88-vdW": ["9.9 to 13.6", 10.9, 8.9], "HSE06-D3(BJ)": ["12.6 to 15.9", 12.1, 9.5]}}, "at_250_C": {"without the inhibitor": "By r²SCAN+rVV10, on oxidised Co the precursor is taken up by reacting (Ru(EtCp)₂ → C₁₄H₁₇Ru* + H*, by C–H scission, and then H₂O leaves to the gas, taking the face's OH with it (one of its paths)), at about 10^-2 s⁻¹. On oxidised Co part of that reaction's way has no calculated top, so the rate may be too high. On SiOCH the precursor is taken up by reacting (O–H* + Ru(EtCp)₂ → O–Ru(EtCp)* + EtCpH), at under 10^-10 s⁻¹. On SiOCH part of that reaction's way has no calculated top, so the rate may be too high. Its calculated uptake is at least tenfold faster on oxidised Co by all 4 methods."}}, "run_times": {"about": "Measured hours of all the calculations that this pair draws on, most of which other records share. A card is a GPU.", "programs": ["dft", "dft", "PET-MAD-S 1.6.0", "PET-OMat-S 1.0.0", "simple-dftd3 1.7"], "r²SCAN+rVV10": {"core_hours": 3741.5, "card_hours": 4.04}, "rev-vdW-DF2": {"core_hours": 158.63}, "optB88-vdW": {"core_hours": 134.64}, "HSE06-D3(BJ)": {"core_hours": 765.1, "card_hours": 0.49}, "ωB97M-V": {"core_hours": 0.4, "card_hours": 0.17}, "searches, and other runs": {"core_hours": 800.37, "card_hours": 0.39}}}